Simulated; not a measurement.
{"formula": "MgCuAu14", "space_group": "P4/mmm", "property": "plasma frequency and Fermi velocity", "method": {"name": "r²SCAN", "program": "The DFT code and BoltzTraP2 26.3.1", "known_error": "In our tests on 28 metals, its plasma frequencies missed the measured ones by 13% in the median and were mostly too high, most of all in the magnets Fe and FeSn, at 1.7 and 2.6 times the measured."}, "notes": ["BoltzTraP2 interpolated the bands from 9108 irreducible k-points. The sums over the Fermi surface are at 300 K, without spin–orbit coupling. The plasma frequency is Drude's, unscreened. All electrons are taken to have one mean free path λ, which isn't calculated. Correlations that make electrons heavier are left out."], "values": {"plasma_frequency_eV": 7.37, "rms_fermi_velocity_1e5_m_per_s": 11.2, "resistivity_times_mean_free_path_1e-16_ohm_m2": 10.5, "lowest_plasma_frequency_eV": 7.34, "highest_plasma_frequency_eV": 7.38, "resistivity_times_mean_free_path_along_best_axis_1e-16_ohm_m2": 10.4, "resistivity_times_mean_free_path_along_worst_axis_1e-16_ohm_m2": 10.5}, "structure": {"cell": {"a": 5.765, "c": 8.243}, "sites": [["Mg", "1a", 0, 0, 0], ["Cu", "1c", 0.5, 0.5, 0], ["Au", "1b", 0, 0, 0.5], ["Au", "1d", 0.5, 0.5, 0.5], ["Au", "2e", 0, 0.5, 0.5], ["Au", "2f", 0, 0.5, 0], ["Au", "8r", 0.2513, 0.2513, 0.2422]], "relaxed_in": "r²SCAN", "starting_structure": "a calculated one from the Alexandria database"}, "ground_state": {"method": "r²SCAN", "program": "dft", "energy_above_hull_meV_per_atom": 10, "magnetic_order": "none"}, "notes_on_the_results": {"notes": ["The plasma frequency is 7.38 eV in the ab plane and 7.34 along c, with a root mean square of 7.37. On their own k-mesh, these sums have 0.28 states per eV and atom at the Fermi level.", "The resistivity times λ is 10.5 × 10⁻¹⁶ Ω m² in the ab plane and 10.4 along c, with a harmonic mean of 10.5."]}, "run_times": {"this_property": ["r²SCAN single point with band energies, 35 runs (16 atoms, 245 k-points): from 10 s (bands at 90 k-points) to 2.1 min (bands at 320 k-points) on 16 vCPUs, summing to 23 min.", "BoltzTraP2, band interpolation and Boltzmann transport, 5 runs (16 atoms, 8 bands): from 11 s (39 irreducible k-points) to 27 s (1,248 irreducible k-points) on 4 vCPUs (AMD EPYC), summing to 78 s.", "BoltzTraP2, band interpolation and Boltzmann transport, 2 runs (16 atoms, 8 bands): 59 s (3,332 irreducible k-points) and 6.1 min (9,108 irreducible k-points) on 32 vCPUs (Intel Xeon).", "Together these used 9.9 vCPU-hours."]}}